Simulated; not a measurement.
{"formula": "Sr2YOsO6", "space_group": "P2_1/c", "property": "surface energy and band edges", "of": {"face": "(0 1 0)", "termination": "O, with O at 0.17 Å and Sr at 1.14 Å beneath it as cut"}, "method": {"name": "r²SCAN on a slab, with HSE06 for the band edges that are marked so", "program": "dft", "known_error": "Magnets with a gap are untested, and on ten faces of other crystals ionisation energies were on average 0.8 eV too low in r²SCAN and 0.4 eV off in HSE06, and up to 1.7 and 1.1 too low."}, "notes": ["The slab was started in the crystal's magnetic order, and no other was tried at the face.", "The band edges are the crystal's own, and leave out the face's states in the gap.", "The moments are sizes, for each element's outermost atoms, however deep those lie. Each is within a sphere whose radius is about 0.4 of its atom's shortest bond, so a change in that bond at the face changes the value by that alone.", "The cut breaks 12.7 Sr–O (2.66 to 2.79 Å), 4.2 Os–O (1.97 Å) and 4.2 Y–O (2.22 Å) bonds per nm², besides 4.2 Sr–O (3.25 Å) contacts, for the two new faces together.", "The slab's atoms weren't shaken in DFT, so any distortion that orders the orbitals at the face may have been missed. In our tests with a U on six faces whose ions have a choice of orbitals, shaking lowered two surface energies, by 12 and 23%.", "The slab is bare and stoichiometric. A learned potential (PET-OMat) chose its cut and starting positions, from which r²SCAN relaxed it, with its middle held. A reconstruction may have been missed.", "The values leave out spin–orbit coupling.", "The remaining notes are on the crystal's structure and ground state.", "The magnetic orders were compared without spin–orbit coupling, which is strong on Os, and can change which is lowest.", "r²SCAN can choose the wrong magnetic order, or give one to a crystal that really has none."], "caution": "The crystal's structure or ground state is in some doubt; see the notes after the results.", "structure": {"cell": {"a": 5.779, "b": 5.825, "c": 9.997, "beta": 125}, "sites": [["Sr", "4e", 0.2581, 0.0337, 0.7507], ["Y", "2a", 0, 0, 0], ["Os", "2d", 0.5, 0, 0.5], ["O", "4e", 0.1945, 0.0176, 0.2661], ["O", "4e", 0.2675, 0.6996, 0.0371], ["O", "4e", 0.3421, 0.2292, 0.0389]], "relaxed_in": "r²SCAN", "starting_structure": "a calculated one from the Materials Project", "slab": {"atoms": 60, "thickness_A": 17.5, "surface_cell": {"a": 5.78, "b": 8.19, "gamma": 90.3}}}, "values": {"surface_energy_J_per_m2": 1.45, "ionisation_energy_eV": 4.7, "electron_affinity_eV": 3.74, "ionisation_energy_hse06_eV": 5.57, "electron_affinity_hse06_eV": 3.39, "gap_at_face_eV": 0.86, "filled_surface_states_above_valence_top_eV": 0.11, "tensile_surface_stress_averaged_over_directions_N_per_m": 0.5, "outer_atoms_move_out_from_slab_middle_A": {"O": -0.35}, "moment_within_spheres_of_topmost_atoms_μB": {"Os": 1.15}, "their_moment_within_spheres_in_the_crystal_μB": {"Os": 1.37}}, "ground_state": {"method": "r²SCAN", "program": "dft", "energy_above_hull_meV_per_atom": 0, "magnetic_order": "antiferromagnetic"}, "notes_on_the_results": {"notes": ["The remaining notes are on the crystal's structure and ground state.", "Without a U, the gap in r²SCAN of a compound with moments on an open d shell can be several times too narrow."]}, "run_times": {"this_property": ["The learned potential PET-OMat, first guess at the structure, which DFT may not use (20 atoms): 12 s on 4 vCPUs (AMD EPYC).", "The learned potential PET-OMat, screening and relaxations of candidate slabs, 3 runs (at most 96 atoms): from 71 s (1 face) to 6.5 min (14 faces) on 16 vCPUs, summing to 9.5 min.", "r²SCAN single point, 13 runs (spin-polarised): from 10 s (20 atoms, 120 k-points) to 2.9 min (60 atoms, 20 k-points, cell with vacuum) on 16 vCPUs, summing to 14 min.", "r²SCAN relaxation in a fixed cell, 6 runs (spin-polarised, cell with vacuum): from 58 s (40 atoms, 12 k-points, 7 steps) to 3.7 min (60 atoms, 16 k-points, 6 steps) on 16 vCPUs, summing to 12 min.", "r²SCAN single point with band energies, 5 runs (spin-polarised): from 5 s (20 atoms, 30 k-points, bands at 1 k-point) to 6.8 min (60 atoms, 25 k-points, bands at 38 k-points, cell with vacuum) on 16 vCPUs, summing to 14 min.", "HSE06 single point with band energies (20 atoms, 30 k-points, bands at 4 k-points, spin-polarised): 68 s on 16 vCPUs (Intel Xeon).", "HSE06 single point, 3 runs (40 atoms, spin-polarised, cell with vacuum): from 3.5 min (9 k-points) to 4.9 min (6 k-points) on 16 vCPUs (Intel Xeon), summing to 13 min.", "Together these used 17 vCPU-hours.", "These runs were for 3 cuts of its faces together."]}}